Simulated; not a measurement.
{"formula": "Nb4Pd", "space_group": "C2/m", "property": "optical response and colour of a metal", "method": {"name": "r²SCAN", "program": "dft", "known_error": "In our tests on 21 metals, its reflectance near 633 nm missed the measured one by 4 percentage points in the median, but by 19 to 28 in copper, TiN and AuAl₂, and in an earlier test by 38 in VN."}, "notes": ["The spectrum is that of independent particles, without local fields or spin–orbit coupling. The free electrons' damping isn't calculated, but taken as 0.1 eV. The transitions between bands are smeared by 0.1 eV, and their lifetimes, which would smooth peaks and dips, are left out.", "A reflectance is a flat surface's at normal incidence, and the colour is that of its mirror reflection in daylight. They and ε are means over polarisations. The film is free-standing and has that mean ε, and the sunlight is AM1.5G. The sphere is far smaller than the wavelength, and a value for a range is a mean over photon energy.", "The lowest plasmon is taken as the first energy at which ε₁ rises through zero with an ε₂ under 2, or under 5 if that zero is sharp. The strongest peak of energy loss can lie far higher. Over 8 eV ε₁ often grazes zero, so the plasmon can be many eV wide, and another zero could have counted. Its energy hasn't been tested against measurement."], "caution": "The crystal's structure or ground state is in some doubt; see the notes after the results.", "values": {"unscreened_plasma_energy_of_free_electrons_eV": 4.78, "least_unscreened_plasma_energy_over_polarisations_eV": 4.45, "polarisation_of_plasmon_and_onset": "in the direction in which the crystal conducts best", "lowest_plasmon_eV": 12.47, "interband_onset_eV": null, "reflectance_percent": {"450 nm": 61, "550 nm": 66, "633 nm": 68, "650 nm": 69}, "permittivity_at_633_nm": {"ε1": -13, "ε2": 31}, "interband_ε2": {"0.5 eV": 127, "0.75 eV": 100, "1 eV": 74, "1.25 eV": 49, "1.5 eV": 43, "2 eV": 30, "3 eV": 19, "5 eV": 13}, "plasmonic_quality_−ε1/ε2_at_633_nm": 0.42, "colour_CIELAB": {"L*": 85, "a*": 1, "b*": 4, "C*": 4}, "sunlight_absorbed_by_an_opaque_piece_percent": 30, "daylight_through_a_10_nm_film_percent": 15, "width_of_hyperbolic_range_eV": 0.0, "absorption_of_a_small_sphere_in_water_um2_per_um3": {"400 to 700 nm": 11, "700 to 1350 nm": 2.8}, "mean_interband_ε2_from_800_to_2500_nm": 76}, "structure": {"cell": {"a": 13.386, "b": 4.718, "c": 2.755, "beta": 96.92}, "sites": [["Nb", "4i", 0.2033, 0, 0.8128], ["Nb", "4i", 0.4017, 0, 0.5791], ["Pd", "2a", 0, 0, 0]], "relaxed_in": "r²SCAN", "starting_structure": "a calculated one from the Alexandria database"}, "ground_state": {"method": "r²SCAN", "program": "dft", "energy_above_hull_meV_per_atom": 70, "magnetic_order": "none"}, "notes_on_the_results": {"notes": ["The free electrons' plasma energy is 4.78 eV (5.1 at 14° from c, 4.8 at 21° from a and 4.4 along b). The plasmon is given for light polarised in the direction in which the crystal conducts best. With the transitions between bands, the lowest plasmon lies at 12.47 eV, where that polarisation's ε₁ rises through zero and ε₂, with the free electrons' part, is 1.5.", "For light polarised in the direction in which the crystal conducts best, the ε₂ of the transitions between bands is already over 1 at 0.3 eV, the lowest energy that is looked at, so no onset is given. A clear window, in which it stays under 1 just above the plasmon, is looked for only where the plasmon lies under 5 eV.", "At 633 nm, depending on the polarisation, the reflectance runs from 66 to 71%, a contrast of 5 points.", "The absorption of a small sphere of it in water has no strong, clear peak between 0.5 and 5 eV, but rises to 40 μm² per μm³ by 5 eV. The sphere's plasmon needs ε₁ near −3.5 and a small ε₂.", "The remaining notes are on the crystal's structure and ground state.", "Another structure of this formula, one from the Materials Project in space group Fmmm, lies 45 meV per atom below the crystal."]}, "run_times": {"this_property": ["r²SCAN single point with independent-particle optics (5 atoms, 768 k-points, 89 bands, k·p interpolation between the k-points): 71 s on 4 vCPUs (AMD EPYC)."]}}